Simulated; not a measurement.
{"reaction": "[BH2(SMe)]2 → 2 BH2(SMe)", "what": "Splitting the dimer of (methanethiolato)borane, in the gas", "ligands": {"SMe": "methanethiolato"}, "about": "Each species is calculated as one uncharged molecule in vacuum, in its lowest form found, whatever its form in a real solid, liquid or vapour. Molecules are chosen to fill series, and some have never been made.", "series": ["Splitting the dimer of MH2(SMe), in the gas", "Splitting the dimer of B(SMe)Z2, in the gas", "Splitting the dimer of BH2Z, in the gas"], "method": {"program": "The DFT code, in Gaussian basis sets, with all electrons and scalar relativity (X2C).", "structures": "Shapes, conformers and spins were searched with the learned potential OrbMol-v2. The lowest few of each spin were then relaxed in PBE0-D3(BJ), which also gave the harmonic vibrations. That used x2c-TZVPPall on C and H, and the energies' basis on other atoms.", "energies": "Single points on those structures, each with a search for lower electronic states, in x2c-TZVPPall (quadruple zeta from K on) with added diffuse functions, and with no counterpoise correction. Open shells are unrestricted, and so is a singlet where that lowers it. Each species has the spin that is lowest in ωB97M-V, which is the main method. ωB97M(2) is a double hybrid.", "CCSD(T)": "On restricted Hartree–Fock orbitals, in x2c-TZVPPall, plus MP2's change on going to x2c-QZVPPall with added diffuse functions. Hf to Hg instead have cc-pwCVTZ-PP and cc-pwCVQZ-PP, with core potentials. The valence is correlated, with any shells just under it, and the rest is frozen. It isn't extrapolated to a complete basis.", "thermal_terms": "An ideal gas at 1 bar, of rigid rotors with PBE0-D3(BJ)'s unscaled harmonic vibrations. The entropy of modes under about 100 cm⁻¹ is damped by Grimme's formula. Only one conformer counts, so entropies and free energies of floppy molecules are rough. All the methods share these terms, and the spin–orbit shift.", "charges_and_bond_orders": "Intrinsic charges and spin populations come from the DFT code's own form of intrinsic atomic orbitals, and bond orders are Wiberg–Mayer indices in similar orbitals.", "spin_orbit_coupling": "Only degenerate radicals' first-order lowering is counted, from their PBE0 orbitals, or for a free atom from the DFT code's built-in PBE atom."}, "check_against_measurements": "This reaction counts as unchecked, as the check had too few cases like it. On 20 measured enthalpies of splitting dimers (halides of Li, Na, K, Al, Ga, In, Sn and Fe, and Al2Me6), ωB97M-V is off by a mean of 5 kJ/mol (3.1%), and passes the marks that were set beforehand.", "check_of_the_search": "Of 139 random reactions that were searched again, with 2.5 times the effort and other random starts, 0 of 263 species and 2 of 32 saddles came out over 4 kJ/mol lower. The largest fall in a barrier was 41 kJ/mol (13%). The reaction enthalpies moved by a mean of 0.1 kJ/mol (0.04%). That leaves out 1 whose repeat hadn't ended.", "products_less_reactants": {"enthalpy_at_298_K_kJ_per_mol": {"ωB97M-V": 82.0, "PBE0-D3(BJ)": 103.5, "r²SCAN-D4": 89.0, "ωB97M(2)": 81.5, "CCSD(T)": 79.6}, "agreement": "The 5 values agree on its sign. They span 24 kJ/mol, or 29% of ωB97M-V's.", "its_parts_kJ_per_mol": {"ωB97M-V electronic energy": 89.8, "spin–orbit shift": 0.0, "PBE0-D3(BJ) zero-point energy": -11.4, "heating to 298 K": 3.6}, "PBE0-D3(BJ)_entropy_at_298_K_J_per_mol_K": 192, "ωB97M-V_Gibbs_energy_at_1_bar_kJ_per_mol": {"298 K": 25, "500 K": -13, "700 K": -50}, "D3(BJ)_dispersion's_part_of_PBE0's_value_kJ_per_mol": 17.6}, "ceilings_on_the_rate": {"method": "A rough ceiling, as no path was searched: the equilibrium constant, times the rate at which the two products would rejoin if every collision of hard spheres 5 Å across did so, and at most kT/h. A barrier to rejoining, a change of spin or the need to line up makes the real rate lower, perhaps by powers of ten. It's the forward rate alone, in the high-pressure limit, so a small molecule at a reactor's pressure can be far slower, and a surface far faster. The rates aren't checked against measurements, and an error of 10 kJ/mol changes one 8-fold at 300 °C. The methods share their entropies, whose error can be tenfold too, and isn't in the spread.", "200 °C": {"log10_of_the_rate_per_s": {"ωB97M-V": 10.5, "PBE0-D3(BJ)": 8.1, "r²SCAN-D4": 9.7, "ωB97M(2)": 10.5, "CCSD(T)": 10.7}, "spread_across_methods_in_powers_of_ten": 2.6, "in_ωB97M-V": {"set_by": "the products' parting", "ΔH_kJ_per_mol": 81, "log10_of_the_prefactor_of_exp(−ΔH/RT)_per_s": 19.4}}, "300 °C": {"log10_of_the_rate_per_s": {"ωB97M-V": 12.0, "PBE0-D3(BJ)": 10.0, "r²SCAN-D4": 11.3, "ωB97M(2)": 12.0, "CCSD(T)": 12.2}, "spread_across_methods_in_powers_of_ten": 2.2, "in_ωB97M-V": {"set_by": "the products' parting", "ΔH_kJ_per_mol": 79, "log10_of_the_prefactor_of_exp(−ΔH/RT)_per_s": 19.2}}, "400 °C": {"log10_of_the_rate_per_s": {"ωB97M-V": 13.0, "PBE0-D3(BJ)": 11.3, "r²SCAN-D4": 12.4, "ωB97M(2)": 13.0, "CCSD(T)": 13.1}, "spread_across_methods_in_powers_of_ten": 1.8, "at the cap that kT/h sets": ["CCSD(T)"], "in_ωB97M-V": {"set_by": "the products' parting", "ΔH_kJ_per_mol": 78, "log10_of_the_prefactor_of_exp(−ΔH/RT)_per_s": 19.0}}}, "species": [{"species": "[BH2(SMe)]2", "name": "(methanethiolato)borane dimer", "formula": "C2H10B2S2", "spin": "singlet", "starts_relaxed": {"by the learned potential": 64, "by DFT, until clearly higher": 2}, "in_PBE0-D3(BJ)": {"bonds_to_the_centre": [{"ligand": "H", "count": 4, "distances_Å": {"B–H": 1.2}, "bond_order": 0.97, "relaxed_force_constant_N_per_m": 357, "ligand's_intrinsic_charge_e": 0.03}, {"ligand": "SMe", "count": 1, "binds": "bridging", "distances_Å": {"B–S": [1.943, 1.943]}, "sum_of_those_bonds'_orders": 1.77, "ligand's_intrinsic_charge_e": 0.36}, {"ligand": "SMe", "count": 1, "binds": "bridging", "distances_Å": {"B–S": [1.958, 1.958]}, "sum_of_those_bonds'_orders": 1.74, "ligand's_intrinsic_charge_e": 0.34}], "angles_degrees": {"H–B–H": [117], "H–B–S": [108, 113, 114], "S–B–S": [95]}, "distance_between_the_centres_Å": 2.563, "bond_order_between_the_centres": 0.03, "centre's_charge_e": {"intrinsic": -0.4, "Bader": 1.73}, "dipole_moment_D": 1.01, "highest_filled_level_eV": -7.38, "orbital_gap_eV": 7.14, "zero_point_energy_kJ_per_mol": 325.4, "entropy_at_298_K_J_per_mol_K": 378, "strongest_harmonic_infrared_bands_[cm⁻¹,km/mol]": [[1039, 171], [1137, 52], [1462, 30], [2529, 192], [2613, 178]], "atoms_Å": "B 0.000 0.000 0.000; H 0.312 1.044 -0.503; H -0.618 0.048 1.026; C 1.053 -2.426 1.231; S 1.598 -1.095 0.143; H 0.054 -2.760 0.957; H 1.049 -2.052 2.253; H 1.756 -3.251 1.140; B 1.017 -1.724 -1.600; H 1.128 -2.911 -1.721; H 1.539 -1.037 -2.433; C -1.118 -0.006 -2.756; S -0.832 -1.120 -1.374; H -0.248 0.632 -2.891; H -1.294 -0.603 -3.649; H -1.999 0.594 -2.538"}}, {"species": "BH2(SMe)", "name": "(methanethiolato)borane", "formula": "CH5BS", "spin": "singlet", "starts_relaxed": {"by the learned potential": 24, "by DFT, until clearly higher": 3}, "in_PBE0-D3(BJ)": {"bonds_to_the_centre": [{"ligand": "H", "count": 2, "distances_Å": {"B–H": 1.193}, "bond_order": 0.98, "relaxed_force_constant_N_per_m": 377, "ligand's_intrinsic_charge_e": 0.02}, {"ligand": "SMe", "count": 1, "distances_Å": {"B–S": 1.75}, "bond_order": 1.56, "relaxed_force_constant_N_per_m": 385, "ligand's_intrinsic_charge_e": 0.16}], "angles_degrees": {"H–B–H": [123], "H–B–S": [116, 121]}, "centre's_charge_e": {"intrinsic": -0.23, "Bader": 1.83}, "dipole_moment_D": 1.73, "highest_filled_level_eV": -7.85, "orbital_gap_eV": 6.75, "zero_point_energy_kJ_per_mol": 157.0, "entropy_at_298_K_J_per_mol_K": 285, "strongest_harmonic_infrared_bands_[cm⁻¹,km/mol]": [[853, 20], [1187, 47], [2592, 83], [2696, 79], [3071, 15]], "atoms_Å": "B 0.000 0.000 0.000; H -0.596 0.804 -0.649; H 0.929 0.283 0.691; C -1.872 -1.806 -1.133; S -0.455 -1.689 -0.014; H -2.725 -2.201 -0.585; H -1.626 -2.485 -1.947; H -2.111 -0.822 -1.531"}}], "notes_on_the_results": {"remarks": ["The dimer is bridged by 2 SMe."]}, "run_times": ["search over shapes, conformers and spins, with the learned potential OrbMol-v2, 2 runs (8 to 16 atoms): 29 to 91 s each on 4 vCPUs (AMD EPYC).", "PBE0-D3(BJ) relaxations and vibrations, in the DFT code (16 atoms): 79 s on 8 vCPUs (AMD EPYC).", "single points in four functionals, with PBE0's charges and bond orders, in the DFT code (16 atoms): 62 s on 8 vCPUs (AMD EPYC).", "PBE0-D3(BJ) relaxations and vibrations, in the DFT code (8 atoms): 43 s on 4 vCPUs (AMD EPYC).", "single points in four functionals, with PBE0's charges and bond orders, in the DFT code (8 atoms): 25 s on 4 vCPUs (AMD EPYC).", "CCSD(T) in a triple-zeta basis, and MP2 in a quadruple-zeta one, in the DFT code (16 atoms): 80 s on 16 vCPUs (AMD EPYC).", "CCSD(T) in a triple-zeta basis, and MP2 in a quadruple-zeta one, in the DFT code (8 atoms): 15 s on 8 vCPUs (AMD EPYC)."]}